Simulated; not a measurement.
{"formula": "Y3ZrN4", "space_group": "Cmmm", "property": "Bader charges", "method": {"name": "r²SCAN, with Bader's analysis of the density", "program": "our DFT code", "known_error": "In our tests on over 100 crystals, our DFT code's and VASP's mean charges of an element differed by 0.01 e in the median, and by about 0.3 e at most, in perchlorates, where our DFT code's match a calculation with all the electrons."}, "notes": ["Sites are numbered by element in the order of the structure's list, and are given only where an element's atoms differ by 0.05 e or more.", "A Bader charge is not an oxidation state: in a salt it's usually smaller, and in an alloy it also counts how the atoms share the space.", "Our own script averages the atoms' charges, and gives any maximum of the density on a bond between two like atoms of a non-metal or metalloid to those atoms.", "Electrons between the atoms, as in an electride, count as an atom's unless the density has a maximum there."], "values": {"mean_charges_e": {"Y": 1.89, "Zr": 2.17, "N": -1.96}, "charges_of_unlike_sites_e": {"Y1": 1.85, "Y2": 1.91}, "mean_basin_volumes_Å3": {"Y": 12.8, "Zr": 11.9, "N": 15.1}}, "structure": {"cell": {"a": 6.807, "b": 9.591, "c": 3.39}, "sites": [["Y", "2a", 0, 0, 0], ["Y", "4f", 0.25, 0.25, 0.5], ["Zr", "2b", 0.5, 0, 0], ["N", "4h", 0.2637, 0, 0.5], ["N", "4i", 0, 0.2587, 0]], "relaxed_in": "r²SCAN", "starting_structure": "a calculated one from the Alexandria database"}, "ground_state": {"method": "r²SCAN", "program": "our DFT code", "energy_above_hull_meV_per_atom": 6, "magnetic_order": "none"}, "run_times": {"this_property": ["Our DFT code, r²SCAN single point with Bader charges (8 atoms, 768 k-points): 15 s on 4 vCPUs (Intel Xeon)."]}}